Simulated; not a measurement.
{"formula": "Rb2NaMnI6", "space_group": "R-3m", "property": "band gap", "method": {"name": "HSE06, without phonons or spin–orbit coupling", "program": "dft", "known_error": "In our tests HSE06 left no gap in two magnets that are measured to have one of about 1 eV or more."}, "notes": ["The calculation keeps the crystal's symmetry, so it could miss a gap that needs orbitals or charges to order, or atoms to pair.", "The remaining notes are on the crystal's structure and ground state.", "r²SCAN+U+rVV10 can choose the wrong magnetic order, or give one to a crystal that really has none."], "caution": "The crystal's structure or ground state is in some doubt; see the notes after the results.", "structure": {"cell": {"a": 8.088, "c": 42.373}, "sites": [["Rb", "6c", 0, 0, 0.1219], ["Rb", "6c", 0, 0, 0.3772], ["Na", "3a", 0, 0, 0], ["Na", "3b", 0, 0, 0.5], ["Mn", "6c", 0, 0, 0.25], ["I", "18h", 0.1632, 0.8368, 0.2113], ["I", "18h", 0.1629, 0.8371, 0.711]], "relaxed_in": "r²SCAN+U+rVV10 (U = 1.7 eV on Mn)", "starting_structure": "a guess, made by putting other elements into a known structure and scaling its cell"}, "values": {"band_gap_eV": 0.0, "sizes_of_the_largest_moments_within_atomic_spheres_μB": {"Mn": 4.41}}, "ground_state": {"method": "r²SCAN+U+rVV10", "program": "dft", "energy_above_hull_meV_per_atom": 94, "band_gap_eV": 0.0, "band_gap_with_spin_orbit_eV": 0.0, "magnetic_order": "antiferromagnetic", "kind_of_order_is_decided_in_this_method": false}, "notes_on_the_results": {"notes": ["The remaining notes are on the crystal's structure and ground state.", "The crystal's relaxation began in space group Fm-3m with 10 atoms in the primitive cell, and didn't keep that symmetry.", "The magnetic order is undecided, since the lowest states are too close to rank with confidence.", "Against the structure on which the magnetic orders were first compared, the lowest one's relaxation strains the crystal by up to 4.6% and shifts atoms by up to 0.12 Å.", "The Mn ions lie on a symmetry axis and, by a rough count from the net moment, may have their d level partly filled. Uniform strains that split it led to no clearly lower state, but no run started from a Jahn–Teller distortion that alternates from ion to ion. So r²SCAN+U+rVV10 could have missed a gap that needs such a distortion, or an order of the orbitals or charges.", "The ground state's Fermi level lies about 0.2 eV below a gap of about 2.9 eV, with 4 holes between them for every 40 atoms.", "The crystal comes out as a metal with its U, which suits insulators: a U favours moments, and an order of charges or orbitals that would open a gap can be missed.", "Spin–orbit coupling takes the ground state's density of states at the Fermi level from 0.35 to 0.46 per eV per atom."]}, "run_times": {"this_property": ["HSE06 single point with band energies, 2 runs (40 atoms, 4 k-points, bands at 3 k-points, spin-polarised): 86 s to 3.2 min each on 32 vCPUs.", "PBEsol+U single point, 2 runs (40 atoms, 4 k-points, spin-polarised): 31 to 47 s each on 4 vCPUs (Intel Xeon).", "PBEsol+U search for the lowest filling of the orbitals (40 atoms, 4 k-points, spin-polarised, light settings): 86 s on 4 vCPUs (Intel Xeon).", "Together these used 2.6 vCPU-hours."]}}